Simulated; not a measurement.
{"formula": "C15H13FO2", "space_group": "P-1", "property": "Bader charges", "method": {"name": "r²SCAN+rVV10, with Bader's analysis of the density", "program": "our DFT code", "known_error": "In our tests on over 100 crystals, our DFT code's and VASP's mean charges of an element differed by 0.01 e in the median, and by about 0.3 e at most, in perchlorates, where our DFT code's match a calculation with all the electrons."}, "notes": ["Sites are numbered by element in the order of the structure's list, and are given only where an element's atoms differ by 0.05 e or more.", "A Bader charge is not an oxidation state: in a salt it's usually smaller, and in an alloy it also counts how the atoms share the space.", "Our own script averages the atoms' charges, and gives any maximum of the density on a bond between two like atoms of a non-metal or metalloid to those atoms.", "The remaining notes are on the crystal's structure and ground state.", "In a crystal of molecules, the gap in r²SCAN+rVV10 was typically 35 to 45% narrower than by G₀W₀ in our tests."], "structure": {"cell": {"a": 5.566, "b": 9.446, "c": 10.866, "alpha": 91.41, "beta": 105.07, "gamma": 93.07}, "sites": [["C", "2i", 0.0166, 0.3196, 0.3157], ["C", "2i", 0.059, 0.4526, 0.2707], ["C", "2i", 0.0796, 0.4349, 0.7093], ["C", "2i", 0.164, 0.7006, 0.6168], ["C", "2i", 0.2022, 0.9749, 0.6434], ["C", "2i", 0.2249, 0.8393, 0.5682], ["C", "2i", 0.2289, 0.1132, 0.9266], ["C", "2i", 0.2604, 0.4546, 0.6426], ["C", "2i", 0.2486, 0.2269, 0.013], ["C", "2i", 0.3006, 0.5864, 0.5958], ["C", "2i", 0.3764, 0.6845, 0.0373], ["C", "2i", 0.3917, 0.9707, 0.774], ["C", "2i", 0.4075, 0.0999, 0.8587], ["C", "2i", 0.3979, 0.7968, 0.1253], ["C", "2i", 0.4489, 0.327, 0.033], ["H", "2i", 0.0468, 0.331, 0.7441], ["H", "2i", 0.0157, 0.9757, 0.6591], ["H", "2i", 0.1292, 0.2333, 0.3017], ["H", "2i", 0.0764, 0.0328, 0.9135], ["H", "2i", 0.1116, 0.2348, 0.0674], ["H", "2i", 0.2036, 0.4692, 0.2213], ["H", "2i", 0.2206, 0.6062, 0.022], ["H", "2i", 0.2614, 0.8067, 0.1796], ["H", "2i", 0.3662, 0.3658, 0.627], ["H", "2i", 0.3502, 0.8763, 0.8228], ["H", "2i", 0.3971, 0.0931, 0.5561], ["H", "2i", 0.4399, 0.6044, 0.5435], ["H", "2i", 0.4726, 0.4127, 0.104], ["O", "2i", 0.2398, 0.0971, 0.5797], ["O", "2i", 0.3165, 0.8466, 0.4778], ["F", "2i", 0.3742, 0.0463, 0.2503]], "relaxed_in": "r²SCAN+rVV10", "starting_structure": "a measured one from the Crystallography Open Database"}, "values": {"mean_charges_e": {"C": 0.11, "H": 0.11, "O": -1.19, "F": -0.68}, "charges_of_unlike_sites_e": {"C1": -0.05, "C2": -0.03, "C3": -0.03, "C4": -0.04, "C5": 0.57, "C6": 1.02, "C7": -0.05, "C8": -0.03, "C9": -0.04, "C10": -0.03, "C11": -0.05, "C12": 0.5, "C13": -0.02, "C14": -0.03, "C15": -0.05, "H1": 0.07, "H2": 0.09, "H3": 0.07, "H4": 0.05, "H5": 0.05, "H6": 0.04, "H7": 0.04, "H8": 0.07, "H9": 0.08, "H10": 0.07, "H11": 0.63, "H12": 0.07, "H13": 0.06}, "mean_basin_volumes_Å3": {"C": 9.9, "H": 6.1, "O": 16.4, "F": 14.7}}, "ground_state": {"method": "r²SCAN+rVV10", "program": "our DFT code", "energy_above_hull_meV_per_atom": 204, "magnetic_order": "none"}, "notes_on_the_results": {"notes": ["The remaining notes are on the crystal's structure and ground state.", "Its volume ends 8% smaller than in the measured structure from which it began. The calculation leaves out thermal and zero-point expansion."]}, "run_times": {"this_property": ["Our DFT code, r²SCAN+rVV10 single point with Bader charges (62 atoms, 72 k-points): 29 s on 16 vCPUs (AMD EPYC)."]}}